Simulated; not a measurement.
{"formula": "Cs3Pb2CdBr9", "space_group": "P-3m1", "property": "refractive index and optical absorption", "method": {"name": "r²SCAN+rVV10 by independent particles, moved to HSE06's gap, without excitons, local fields, phonons or spin–orbit coupling", "program": "dft", "known_error": "In our tests on 54 crystals with direct gaps over 1.2 eV, it missed the refractive index measured below the gap by 3% on average, while Abbe numbers were about a quarter too high, and absorption near the edge was often only half the measured."}, "notes": ["If p, d or f levels of Pb form a band edge, spin–orbit coupling mixes them, which can shrink the spread between polarisations.", "The onsets share the error of HSE06's gap. In our tests on ten halides of Tl or Pb, HSE06 without spin–orbit coupling missed the measured gap by 0.3 eV on average, either way.", "In our tests on five halides of Tl or Pb, HSE06's gap with the coupling was 0.4 to 1.0 eV narrower than the measured one.", "The remaining notes are on the crystal's structure and ground state.", "Without spin–orbit coupling, the gap in r²SCAN+rVV10 of a halide of Tl or Pb is typically about 10% too narrow.", "With spin–orbit coupling a gap in r²SCAN+rVV10 is usually too narrow, so it needn't be nearer the real one than the gap without."], "caution": "Some of these results are doubtful; see the notes after them.", "values": {"refractive_index_at_long_wavelengths": 2.01, "electronic_permittivity": 4.05, "refractive_index_at_589_nm": 2.13, "birefringence_at_long_wavelengths": 0.001, "birefringence_at_589_nm": 0.003, "abbe_number": 9.8, "onset_of_direct_absorption_at_1_per_μm_eV": 3.13, "onset_above_band_gap_eV": 0.3, "onset_of_direct_absorption_at_10_per_μm_eV": 3.28, "direct_absorption_at_589_nm_per_μm": 0, "efficiency_of_an_ideal_solar_cell_0.5_μm_thick_by_direct_absorption_percent": 2.8}, "structure": {"cell": {"a": 8.128, "c": 9.956}, "sites": [["Cs", "1a", 0, 0, 0], ["Cs", "2d", "1/3", "2/3", 0.3372], ["Pb", "2d", "1/3", "2/3", 0.8236], ["Cd", "1b", 0, 0, 0.5], ["Br", "3e", 0.5, 0, 0], ["Br", "6i", 0.1591, 0.8409, 0.6589]], "relaxed_in": "r²SCAN+rVV10", "starting_structure": "a calculated one from the Alexandria database"}, "ground_state": {"method": "r²SCAN+rVV10", "program": "dft", "energy_above_hull_meV_per_atom": 27, "magnetic_order": "none"}, "notes_on_the_results": {"notes": ["Every transition is moved up by 0.35 eV, which makes the least direct gap 3.13 eV, as in HSE06. The band gap in HSE06 is 2.84 eV, and without phonons nothing is absorbed between the two.", "The transition across r²SCAN+rVV10's least direct gap, at Γ, is allowed: its Kane energy 2|p|²/m is 3.37 eV, as a mean over polarisations (0.00 across c and 10 along c).", "Some polarisation reaches 1 per μm at 3.13 eV, and at 3.23 eV all of them do, a spread of 0.10 eV. By axis, it is first reached at 3.23 eV across c and 3.13 eV along c.", "Up to 10 eV, the mean ε₂, smoothed by 0.1 eV, has 5 peaks, of which the lowest in energy and the most prominent are 3.2 at 3.5 eV, 5.2 at 4.6 eV, 4.0 at 5.4 eV and 4.0 at 8.2 eV.", "Sunlight (AM1.5G) offers 2.8 mA/cm² above the band gap of 2.84 eV, of which a film 500 nm thick on a mirror, with no reflection at its front, absorbs 1.2 by direct transitions. With only the radiative loss of a perfect absorber with that gap, a film's efficiency would be 2.8%.", "Spin–orbit coupling, which is left out, narrows the least direct gap by 0.44 eV, and may move the onsets by as much. The Abbe number would be lower, with the edge so near to blue light. A solar cell's efficiency could be far from this one."]}, "run_times": {"this_property": ["HSE06 single point with band energies (15 atoms, 18 k-points, bands at 4 k-points): 47 s on 16 vCPUs (Intel Xeon).", "r²SCAN+rVV10 single point with independent-particle optics (15 atoms, 36 k-points, 165 bands, k·p interpolation between the k-points): 2.0 min on 4 vCPUs (Intel Xeon).", "r²SCAN+rVV10 single point with independent-particle optics (15 atoms, 36 k-points, 1 k-point for the optics, 38 empty bands): 57 s on 4 vCPUs (Intel Xeon).", "Together these used 24 vCPU-minutes."]}}